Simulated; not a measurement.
{"formula": "Ba2La2ZnW2O12", "space_group": "R-3", "property": "refractive index and optical absorption", "method": {"name": "r²SCAN by independent particles, moved to HSE06's gap, without excitons, local fields, phonons or spin–orbit coupling", "program": "dft", "known_error": "In our tests on 54 crystals with direct gaps over 1.2 eV, it missed the refractive index measured below the gap by 3% on average, while Abbe numbers were about a quarter too high, and absorption near the edge was often only half the measured."}, "notes": ["If p, d or f levels of W form a band edge, spin–orbit coupling mixes them, which can brighten a weak or forbidden transition, though not one that parity forbids. r²SCAN misplaces the f levels of La, so the transitions from or to them are unreliable.", "The onsets share the error of HSE06's gap. In our tests on 35 oxides of early transition metals to which it gave over 4 eV, HSE06's gap was always wider than the measured one, mostly an edge of absorption, by 1.0 eV on average.", "Coordinates of k are in the reciprocal axes of the conventional cell.", "The remaining notes are on the crystal's structure and ground state.", "In a wide-gap oxide of Ti, V, Nb, Ta, Mo or W, the gap in r²SCAN is typically 0 to 15% below the measured edge of absorption, by our tests."], "values": {"refractive_index_at_long_wavelengths": 2.13, "electronic_permittivity": 4.54, "refractive_index_at_589_nm": 2.18, "refractive_index_at_589_nm_by_polarisation": {"across c": 2.21, "along c": 2.12}, "birefringence_at_long_wavelengths": 0.089, "birefringence_at_589_nm": 0.098, "abbe_number": 30, "onset_of_direct_absorption_at_1_per_μm_eV": 4.83, "onset_above_band_gap_eV": 0.08, "onset_of_direct_absorption_at_10_per_μm_eV": 4.9, "direct_absorption_at_589_nm_per_μm": 0, "efficiency_of_an_ideal_solar_cell_0.5_μm_thick_by_direct_absorption_percent": 0.0}, "structure": {"cell": {"a": 5.697, "c": 27.468}, "sites": [["Ba", "6c", 0, 0, 0.1337], ["La", "6c", 0, 0, 0.293], ["Zn", "3a", 0, 0, 0], ["W", "6c", 0, 0, 0.4184], ["O", "18f", 0.0084, 0.4662, 0.1175], ["O", "18f", 0.0282, 0.4478, 0.295]], "relaxed_in": "r²SCAN", "starting_structure": "a calculated one from the Open Quantum Materials Database"}, "ground_state": {"method": "r²SCAN", "program": "dft", "energy_above_hull_meV_per_atom": 4, "magnetic_order": "none"}, "notes_on_the_results": {"notes": ["Every transition is moved up by 1.10 eV, which makes the least direct gap 4.76 eV, as in HSE06. That is also its band gap, to within 0.02 eV.", "The transition across r²SCAN's least direct gap, at a point near k = (0, 0.52, 0.17), is forbidden or nearly so: its Kane energy 2|p|²/m is under 0.01 eV. The first transition at that point whose mean Kane energy is 1 eV or more lies 1.28 eV higher.", "The polarisations' onsets lie close together: their spread, from where one reaches 1 per μm to where all do, is 0.01 eV.", "Up to 12 eV, the mean ε₂, smoothed, has peaks of 7.1 at 6.5 eV and 5.2 at 11.0 eV."]}, "run_times": {"this_property": ["HSE06 single point with band energies (19 atoms, 25 k-points, bands at 4 k-points): 52 s on 16 vCPUs (AMD EPYC).", "r²SCAN single point with independent-particle optics, 2 runs (19 atoms, 64 k-points): 11 s (1 k-point for the optics, 77 empty bands) and 12 min (100 empty bands) on 4 vCPUs (AMD EPYC).", "Together these used 63 vCPU-minutes."]}}